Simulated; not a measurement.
{"material": "amorphous SiO₂/largely crystalline HfO₂ with an oxide layer of 75% Sc and 25% Nb", "family": "dipole layers between amorphous silica and largely crystalline hafnia", "design": {"dopant": "Sc", "codopant": "Nb", "share": 25}, "added_cations_1e14_per_cm2": {"Nb": 1.81, "Sc": 5.44}, "method": "Learned potentials made this structure. NEP89 quenched the two films, and PET-MAD relaxed them, and then, with every mass set to 25 u, melted the middle of the stack at 5000 K, held it at 3200 K for 4.5 ps, cooled it to 1400 K in 9 ps and then to 100 K, and relaxed it. r²SCAN at 500 eV (PAW, Γ point, dipole correction) then relaxed it for up to 12 steps, towards 0.12 eV/Å. Atoms tagged 0 stayed where the potentials put them, and those tagged 2 moved as one body. The undoped stacks' and crystalline oxides' values were calculated beforehand in the DFT code, with the same PAW files. A threshold shift is the vacuum step of a blank, which is the same stack with a layer of HfO₂, less this stack's.", "check_against_measurements": "This method missed its check: for six elements, differences between mean shifts were 0.32 V off, where 0.25 was allowed and predicting no change gives 0.44. That supports a large change's direction, and not its size. The other quantities are unchecked. No measured shift was compared for Nb. Measured with Sc alone, in other stacks: −0.05 V for a whole film of its oxide, with fixed charge taken out (Adachi et al., ECS Transactions 11(4), 157, 2007).", "limits": "There is no silicon channel, gate metal or fixed charge, and the layer was put at the interface by hand. The potentials have no explicit long-range electrostatics. PET-MAD's energies favour large dipoles more than r²SCAN's do, so it probably exaggerates differences between layers. The slab's free faces can set its gap. The melt's height is fixed by an assumed volume for each oxide, which the added thickness mostly repeats.", "note": "This is one small glass. Its step scatters from glass to glass by 0.6 to 1.2 V, depending on the layer, so only the mean of many is a prediction. A state's shares are as the DFT code divides it among the atoms, and another division would give other shares.", "zero_of_the_shifts": "The blank only adds HfO₂ to HfO₂, which should shift nothing, yet its vacuum step lies 0.26 ± 0.05 V from that of the stack with no layer, for an unknown cause. So the zero of these shifts is unsure by about that much, and those from the blank were mostly more negative than the measured ones. This layer's mean shift is negative from the blank and positive from the stack with no layer, so the calculation doesn't show which way it moves a threshold.", "threshold_shift_of_all_cells_V": {"mean": -0.209, "standard_error": 0.058, "cells": 128, "mean_from_the_stack_with_no_layer": 0.055}, "r2SCAN": {"vacuum_step_hafnia_less_silica_eV": -2.086, "slab_gap_eV": 2.867, "highest_filled_state_shares": {"O": 0.94, "Si": 0.05, "Hf": 0.0, "Sc": 0.01, "Nb": 0.0}, "lowest_empty_state_shares": {"O": 0.31, "Si": 0.0, "Hf": 0.06, "Sc": 0.01, "Nb": 0.62}, "threshold_shift_V": 1.079, "largest_force_left_eV_per_angstrom": 0.375, "dopants": {"Nb": {"effective_coordination_number": 4.5, "oxygen_bond_angstrom": 1.916, "share_of_its_oxygens_on_Si": 0.0, "share_of_its_oxygens_on_Hf": 0.78}, "Sc": {"effective_coordination_number": 4.93, "oxygen_bond_angstrom": 2.088, "share_of_its_oxygens_on_Si": 0.23, "share_of_its_oxygens_on_Hf": 0.59}}, "Si_O_Si_bridges": 45, "oxygens_on_one_Si": 7, "O_O_bonds": 0}, "structure_from_the_learned_potentials": {"cell_angstrom": [10.5, 10.5, 29.0], "elements": "O Si O Si O O O O O O Si O Si O O O O Si O Si O O O Si O O Si O O O O Si Si Si O O Si O Si O O O O O O O Si Si Si O Si O Si Si O Si O O O O Si O Si Si O O O O O O Si O O Hf O O Hf Hf Hf Hf O Hf O O Hf O Hf Hf Hf Hf O Hf O O O Hf O O Hf Hf O O O O O O O O O O O Hf Hf O O O O O Hf O Hf Hf O Hf Hf O O O Hf O O O O O O O Hf O O O O O O O Sc O O O Sc Sc O O O Sc O Nb Sc O O O O O Sc O Nb O", "tags": "0111001110100100101001000110011000001110001100011101000001111011111110112112122221121222211112211221122221221212112122212112111222211211111212111111111111111111111111", "positions_angstrom": [[3.092, 1.121, 7.606], [1.156, 9.186, 10.35], [5.375, 5.913, 9.659], [6.767, 8.639, 11.204], [2.183, 6.984, 5.815], [3.866, 6.94, 7.855], [1.71, 1.782, 9.956], [10.382, 8.141, 10.024], [2.372, 1.126, 12.856], [9.058, 6.115, 8.524], [4.541, 8.107, 13.066], [5.565, 9.463, 7.448], [1.804, 0.98, 8.571], [0.211, 5.442, 10.318], [3.583, 2.873, 5.792], [0.832, 9.074, 6.453], [9.337, 2.905, 10.508], [8.568, 6.41, 7.014], [1.857, 9.868, 9.069], [7.041, 9.083, 8.009], [3.903, 4.361, 8.089], [2.22, 8.187, 11.092], [1.005, 6.893, 8.126], [4.42, 4.039, 6.575], [9.868, 6.897, 6.124], [6.983, 7.024, 11.338], [6.394, 2.921, 11.844], [9.535, 0.22, 5.445], [8.294, 2.97, 8.074], [4.203, 3.392, 15.016], [5.314, 9.015, 11.914], [8.001, 0.454, 5.978], [0.483, 0.132, 6.18], [3.167, 1.306, 6.001], [6.786, 10.088, 5.24], [8.024, 4.979, 6.391], [2.661, 6.697, 11.464], [6.772, 2.481, 10.3], [9.305, 2.86, 12.139], [7.524, 7.674, 7.255], [7.779, 2.079, 5.799], [0.487, 0.898, 7.627], [6.925, 9.003, 9.626], [4.032, 6.77, 12.281], [7.997, 10.326, 7.507], [5.934, 3.531, 6.781], [3.774, 6.914, 6.211], [8.023, 3.293, 9.635], [1.301, 1.559, 11.615], [5.755, 7.543, 13.969], [7.532, 3.424, 6.723], [6.015, 4.522, 11.881], [3.947, 5.738, 8.962], [5.308, 9.598, 5.85], [4.627, 8.132, 5.499], [0.841, 7.464, 6.602], [4.285, 0.281, 5.433], [7.688, 4.83, 9.999], [7.942, 9.438, 12.024], [0.812, 10.376, 11.376], [8.774, 9.011, 13.352], [4.343, 5.45, 5.747], [10.393, 6.661, 9.296], [6.492, 5.601, 10.761], [9.866, 4.414, 12.638], [1.579, 5.914, 12.416], [10.354, 1.746, 12.549], [2.849, 5.792, 10.13], [7.81, 2.723, 12.7], [1.712, 0.873, 5.368], [0.756, 4.72, 11.666], [3.209, 8.593, 13.97], [3.791, 3.164, 21.753], [9.294, 5.844, 14.28], [10.186, 5.173, 19.089], [8.991, 8.41, 23.708], [3.294, 6.627, 19.49], [10.288, 3.159, 23.336], [2.377, 8.412, 22.235], [5.04, 3.16, 23.338], [6.512, 10.16, 21.946], [6.453, 4.687, 18.71], [4.129, 6.208, 15.835], [9.04, 6.659, 21.75], [9.11, 10.098, 19.499], [8.991, 1.412, 23.708], [10.288, 6.659, 23.336], [10.289, 10.159, 23.337], [7.625, 1.41, 22.232], [0.376, 5.462, 17.18], [5.59, 10.391, 18.746], [3.687, 3.219, 19.621], [5.601, 3.107, 19.52], [9.04, 10.159, 21.751], [3.742, 8.413, 23.711], [6.25, 6.66, 15.585], [8.279, 6.976, 15.674], [3.742, 4.916, 23.712], [2.376, 4.913, 22.236], [6.462, 8.602, 18.437], [5.948, 8.412, 16.522], [0.932, 4.91, 23.758], [3.742, 1.413, 23.71], [8.992, 4.911, 23.709], [1.263, 6.662, 21.947], [9.566, 4.33, 15.968], [9.042, 3.16, 21.75], [6.185, 8.409, 23.756], [0.355, 2.699, 18.455], [6.513, 3.159, 21.947], [0.481, 6.451, 15.262], [5.039, 10.159, 23.337], [1.65, 1.338, 17.595], [7.733, 8.525, 20.096], [6.184, 1.41, 23.759], [7.452, 4.872, 14.531], [1.262, 3.16, 21.949], [1.263, 10.162, 21.948], [7.626, 4.91, 22.232], [8.416, 1.445, 19.981], [2.375, 1.411, 22.236], [9.022, 6.802, 19.535], [7.922, 9.426, 14.705], [7.625, 8.41, 22.233], [3.866, 10.025, 19.602], [2.538, 4.852, 20.16], [4.785, 7.981, 19.366], [3.791, 10.161, 21.752], [5.039, 6.659, 23.336], [6.512, 6.659, 21.946], [3.791, 6.663, 21.752], [7.244, 6.614, 18.37], [2.721, 10.111, 18.007], [0.934, 8.41, 23.76], [7.997, 3.512, 17.964], [2.856, 1.383, 20.031], [9.308, 3.232, 19.545], [7.887, 4.884, 20.163], [9.975, 7.285, 17.65], [0.934, 1.409, 23.76], [10.251, 8.411, 19.85], [6.184, 4.909, 23.758], [3.273, 2.758, 17.683], [1.592, 1.126, 15.68], [9.461, 8.618, 16.093], [4.413, 5.172, 18.466], [1.53, 3.341, 11.704], [1.984, 4.593, 16.346], [6.538, 10.407, 15.757], [1.506, 10.257, 14.252], [8.208, 9.578, 17.652], [2.086, 6.81, 17.841], [7.437, 1.88, 15.669], [1.157, 8.683, 18.33], [6.12, 4.614, 16.637], [3.799, 4.368, 16.452], [2.333, 7.366, 15.502], [10.2, 9.542, 13.941], [0.171, 0.014, 18.315], [1.156, 8.857, 16.095], [4.943, 0.354, 14.916], [2.435, 8.441, 20.073], [4.051, 1.712, 13.871], [9.062, 7.412, 13.171], [7.748, 3.616, 15.984], [5.249, 2.038, 12.433]]}, "structure_after_r2SCAN": {"cell_angstrom": [10.5, 10.5, 29.0], "elements": "O Si O Si O O O O O O Si O Si O O O O Si O Si O O O Si O O Si O O O O Si Si Si O O Si O Si O O O O O O O Si Si Si O Si O Si Si O Si O O O O Si O Si Si O O O O O O Si O O Hf O O Hf Hf Hf Hf O Hf O O Hf O Hf Hf Hf Hf O Hf O O O Hf O O Hf Hf O O O O O O O O O O O Hf Hf O O O O O Hf O Hf Hf O Hf Hf O O O Hf O O O O O O O Hf O O O O O O O Sc O O O Sc Sc O O O Sc O Nb Sc O O O O O Sc O Nb O", "tags": "0111001110100100101001000110011000001110001100011101000001111011111110112112122221121222211112211221122221221212112122212112111222211211111212111111111111111111111111", "positions_angstrom": [[3.092, 1.121, 7.606], [1.151, 9.171, 10.335], [5.398, 5.897, 9.637], [6.838, 8.652, 11.182], [2.183, 6.984, 5.815], [3.866, 6.94, 7.855], [1.705, 1.776, 9.948], [10.406, 8.087, 10.044], [2.426, 1.023, 12.753], [9.058, 6.115, 8.524], [4.635, 8.18, 13.011], [5.565, 9.463, 7.448], [1.804, 0.98, 8.571], [0.278, 5.354, 10.215], [3.583, 2.873, 5.792], [0.832, 9.074, 6.453], [9.325, 2.808, 10.458], [8.568, 6.41, 7.014], [1.87, 9.857, 9.065], [7.041, 9.083, 8.009], [3.903, 4.361, 8.089], [2.221, 8.222, 11.154], [1.005, 6.893, 8.126], [4.42, 4.039, 6.575], [9.868, 6.897, 6.124], [7.03, 7.032, 11.303], [6.371, 2.941, 11.822], [9.535, 0.22, 5.445], [8.294, 2.97, 8.074], [4.352, 3.563, 14.867], [5.348, 9.043, 11.799], [8.001, 0.454, 5.978], [0.483, 0.132, 6.18], [3.167, 1.306, 6.001], [6.786, 10.088, 5.24], [8.024, 4.979, 6.391], [2.674, 6.728, 11.499], [6.721, 2.498, 10.272], [9.307, 2.817, 12.079], [7.524, 7.674, 7.255], [7.779, 2.079, 5.799], [0.487, 0.898, 7.627], [6.985, 9.019, 9.614], [4.032, 6.807, 12.349], [7.997, 10.326, 7.507], [5.934, 3.531, 6.781], [3.774, 6.914, 6.211], [8.008, 3.265, 9.628], [1.313, 1.511, 11.589], [5.955, 7.727, 13.834], [7.532, 3.424, 6.723], [6.034, 4.551, 11.875], [3.947, 5.738, 8.962], [5.308, 9.598, 5.85], [4.627, 8.132, 5.499], [0.841, 7.464, 6.602], [4.285, 0.281, 5.433], [7.738, 4.809, 10.025], [8.017, 9.453, 12.002], [0.721, 10.375, 11.306], [8.952, 9.039, 13.271], [4.343, 5.45, 5.747], [10.404, 6.628, 9.281], [6.526, 5.605, 10.739], [9.911, 4.373, 12.492], [1.548, 5.892, 12.369], [10.387, 1.756, 12.542], [2.884, 5.832, 10.162], [7.809, 2.684, 12.639], [1.712, 0.873, 5.368], [0.825, 4.654, 11.565], [3.371, 8.686, 13.978], [4.387, 3.463, 21.606], [9.65, 5.888, 14.058], [10.749, 5.34, 19.106], [9.587, 8.709, 23.56], [3.876, 6.985, 19.356], [10.884, 3.458, 23.188], [2.973, 8.711, 22.087], [5.636, 3.459, 23.19], [7.108, 10.459, 21.798], [6.96, 4.965, 18.524], [4.549, 6.374, 15.63], [9.636, 6.958, 21.602], [9.666, 10.353, 19.354], [9.587, 1.711, 23.56], [10.884, 6.958, 23.188], [10.885, 10.458, 23.189], [8.221, 1.708, 22.084], [0.563, 5.219, 17.01], [6.125, 10.656, 18.437], [4.224, 3.548, 19.496], [6.127, 3.378, 19.347], [9.636, 10.457, 21.603], [4.338, 8.711, 23.563], [6.592, 6.893, 15.412], [8.628, 6.894, 15.547], [4.338, 5.215, 23.564], [2.972, 5.212, 22.088], [7.014, 8.845, 18.331], [6.349, 8.55, 16.462], [1.528, 5.209, 23.61], [4.338, 1.712, 23.563], [9.587, 5.21, 23.561], [1.859, 6.96, 21.799], [9.953, 4.243, 15.568], [9.638, 3.459, 21.602], [6.781, 8.708, 23.608], [0.762, 3.21, 17.94], [7.109, 3.458, 21.799], [0.74, 6.545, 15.143], [5.635, 10.458, 23.189], [2.125, 1.657, 17.362], [8.298, 8.796, 19.981], [6.78, 1.708, 23.611], [7.771, 4.883, 14.29], [1.858, 3.459, 21.801], [1.859, 10.461, 21.8], [8.222, 5.208, 22.085], [8.929, 1.715, 19.832], [2.971, 1.71, 22.088], [9.592, 7.02, 19.357], [8.131, 9.391, 14.65], [8.221, 8.709, 22.085], [4.433, 10.351, 19.43], [3.102, 5.185, 20.018], [5.374, 8.331, 19.352], [4.387, 10.46, 21.604], [5.635, 6.958, 23.188], [7.108, 6.958, 21.798], [4.387, 6.962, 21.604], [7.741, 6.861, 18.296], [3.256, 10.492, 17.847], [1.529, 8.709, 23.612], [8.548, 3.896, 17.726], [3.43, 1.703, 19.909], [9.762, 3.52, 19.383], [8.403, 5.08, 20.004], [10.417, 7.151, 17.489], [1.529, 1.708, 23.612], [10.808, 8.662, 19.568], [6.78, 5.208, 23.61], [3.696, 3.086, 17.554], [2.142, 1.292, 15.479], [9.839, 8.541, 15.965], [4.961, 5.507, 18.352], [1.624, 3.302, 11.707], [2.456, 5.147, 16.413], [6.74, 10.544, 15.597], [1.749, 10.169, 14.199], [8.847, 9.646, 17.555], [2.867, 7.416, 17.697], [7.663, 1.976, 15.579], [1.751, 9.058, 18.161], [6.468, 4.749, 16.469], [4.29, 4.591, 16.308], [2.598, 7.333, 15.617], [10.406, 9.524, 13.894], [0.738, 0.474, 18.304], [1.416, 9.027, 16.052], [5.119, 0.485, 14.84], [3.003, 8.815, 19.947], [4.006, 1.759, 13.882], [9.265, 7.457, 13.008], [8.079, 3.716, 15.734], [5.194, 2.117, 12.437]]}, "run_times": ["melt and quench of 2 cells with the learned potential PET-MAD, 64 runs (166 atoms): 2,977 to 4,756 s each on 4 vCPUs (AMD EPYC, Intel Xeon).", "r²SCAN relaxation, 128 runs (166 atoms): 106 to 1,069 s each on 16 vCPUs (AMD EPYC, Intel Xeon).", "HSE06 single point, 4 runs (166 atoms): 467 to 502 s each on 16 vCPUs (AMD EPYC)."]}